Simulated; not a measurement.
{"formula": "YTi", "space_group": "Pbcm", "property": "plasma frequency and Fermi velocity", "method": {"name": "r²SCAN", "program": "The DFT code and BoltzTraP2 26.3.1", "known_error": "In our tests on 28 metals, its plasma frequencies missed the measured ones by 13% in the median and were mostly too high, most of all in the magnets Fe and FeSn, at 1.7 and 2.6 times the measured."}, "notes": ["BoltzTraP2 interpolated the bands from 441 irreducible k-points. The sums over the Fermi surface are at 300 K, without spin–orbit coupling. The plasma frequency is Drude's, unscreened. All electrons are taken to have one mean free path λ, which isn't calculated. Correlations that make electrons heavier are left out.", "These are the figures of the magnetic order that is given, and can change much with that order.", "The remaining notes are on the crystal's structure and ground state.", "r²SCAN can give a metal moments that are too large, or that the real one lacks, and can choose the wrong order."], "caution": "Some of these results are doubtful; see the notes after them.", "values": {"plasma_frequency_eV": 0.49, "rms_fermi_velocity_1e5_m_per_s": 1.43, "resistivity_times_mean_free_path_1e-16_ohm_m2": 323, "lowest_plasma_frequency_eV": 0.48, "highest_plasma_frequency_eV": 0.51, "resistivity_times_mean_free_path_along_best_axis_1e-16_ohm_m2": 312, "resistivity_times_mean_free_path_along_worst_axis_1e-16_ohm_m2": 344}, "structure": {"cell": {"a": 8.022, "b": 5.122, "c": 5.003}, "sites": [["Y", "4d", 0.1775, 0.0127, 0.25], ["Ti", "4d", 0.4264, 0.5649, 0.25]], "relaxed_in": "r²SCAN", "starting_structure": "a calculated one from the Open Quantum Materials Database"}, "ground_state": {"method": "r²SCAN", "program": "dft", "energy_above_hull_meV_per_atom": 94, "magnetic_order": "antiferromagnetic"}, "notes_on_the_results": {"notes": ["The plasma frequency is 0.51 eV along a, 0.49 along b and 0.48 along c, with a root mean square of 0.49. On their own k-mesh, these sums have 0.12 states per eV and atom at the Fermi level.", "The resistivity times λ is 312 × 10⁻¹⁶ Ω m² along a, 316 along b and 344 along c, with a harmonic mean of 323.", "In this method it has few carriers, whose number rests on a slight overlap of the bands, so these figures are only rough."]}, "run_times": {"this_property": ["r²SCAN single point with band energies, 5 runs (8 atoms, 400 k-points, spin-polarised): from 36 s (bands at 80 k-points) to 57 s (bands at 320 k-points) on 16 vCPUs (AMD EPYC), summing to 3.8 min.", "BoltzTraP2, band interpolation and Boltzmann transport, 3 runs (8 atoms, 16 bands): from 4 s (80 irreducible k-points) to 5 s (441 irreducible k-points) on 4 vCPUs (Intel Xeon), summing to 14 s.", "Together these used 61 vCPU-minutes."]}}